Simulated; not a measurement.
{"formula": "Ba3Ga3Si", "space_group": "Imm2", "property": "magnetic moments under pressure", "method": {"name": "r²SCAN, from cells of slightly less and more volume with the shape and atoms relaxed, at 0 K", "program": "dft", "known_error": "In our tests of r²SCAN on three strongly magnetic metals, the net moment's fall with pressure was within 12% of the measured one in two of them, but three times too small in YFe₂, and in 29 crystals whose d ln m/d ln V was 1 or more, another meta-GGA found no magnetic order in half, and typically differed by a factor of two in the rest."}, "caution": "The crystal's structure or ground state is in some doubt; see the notes after the results.", "structure": {"cell": {"a": 4.354, "b": 5.026, "c": 20.439}, "sites": [["Ba", "2a", 0, 0, 0], ["Ba", "2a", 0, 0, 0.3603], ["Ba", "2b", 0, 0.5, 0.6768], ["Ga", "2a", 0, 0, 0.5511], ["Ga", "2a", 0, 0, 0.8061], ["Ga", "2b", 0, 0.5, 0.2403], ["Si", "2b", 0, 0.5, 0.1185]], "relaxed_in": "r²SCAN", "starting_structure": "a calculated one from the Alexandria database"}, "values": {"log_moment_slope_with_log_volume": -1.42, "hydrostatic_bulk_modulus_GPa": 29.5}, "ground_state": {"method": "r²SCAN", "program": "dft", "energy_above_hull_meV_per_atom": 28, "magnetic_order": "ferromagnetic", "kind_of_order_is_decided_in_this_method": false}, "notes_on_the_results": {"notes": ["With 2% less and more volume (steps of 0.02 in ln V), and the shape and atoms relaxed, in the same magnetic order, the pressure changes by +0.62 and −0.56 GPa, which is a bulk modulus of 29.5 GPa. Each 1% of volume changes a by 0.28%, b by 0.22% and c by 0.50%.", "The integral of the spin density's size, which is 0.09 μB per atom, changes by +2.46% when squeezed and by −3.23% when stretched, so d ln m/d ln V is −1.42. The net moment changes by +0.014 and −0.017 μB per formula unit.", "The remaining notes are on the crystal's structure and ground state.", "The magnetic order is undecided, since no order with opposed spins was tried. DFT often gives a metal weak moments that the real one lacks, so this one's may not be real."]}, "run_times": {"this_property": ["r²SCAN relaxation in a fixed cell, 8 runs (7 atoms, 432 k-points, spin-polarised): from 40 s (3 steps) to 69 s (4 steps) on 16 vCPUs (AMD EPYC), summing to 6.6 min."]}}